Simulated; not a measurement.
{"material": "amorphous Sb₄₀Se₃₂Te₂₈", "nominal_atomic_percent": {"Sb": 40.0, "Se": 32.0, "Te": 28.0}, "how_its_cells_were_made": "A learned potential (a NEP) cooled 6 melts of about 100 atoms (starting temperature 1200 K) at 0.7 to 6.3 K/ps, under 0.3 GPa, and another, PET-MAD, annealed them. VASP, in r²SCAN+rVV10 without spin, then relaxed each glass's atoms and volume at 0 K. The melts were cooled under a load, which was chosen to bring six trial glasses near their measured densities. So fast a quench leaves more disorder than a real glass has, and the composition may really crystallise or unmix.", "cell": "Number 2 of 6. One cell's values scatter about the glass's.", "atoms_in_the_cell": {"Sb": 40, "Se": 32, "Te": 28}, "structure": {"method": "A learned potential's quench, last relaxed in r²SCAN+rVV10 by our DFT code.", "cubic_cell_side_angstrom": 14.91, "positions_angstrom": {"Sb": [[2.2, 0.39, 0.87], [11.73, 10.8, 8.91], [2.96, 10.53, 13.81], [5.65, 3.55, 7.99], [12.89, 0.61, 10.21], [4.86, 8.68, 3.31], [0.33, 6.28, 1.25], [9.63, 14.02, 12.74], [3.8, 14.66, 9.13], [12.79, 3.26, 14.53], [1.15, 14.27, 12.26], [13.05, 9.8, 1.99], [8.45, 6.9, 6.45], [6.13, 12.33, 2.51], [14.22, 10.96, 12.59], [1.8, 4.19, 4.12], [10.52, 9.86, 13.34], [7.22, 2.76, 11.41], [7.2, 5.17, 3.13], [5.73, 6.26, 11.72], [8.14, 8.63, 9.68], [2.93, 11.81, 4.78], [13.62, 1.15, 3.72], [11.61, 12.93, 5.59], [4.8, 1.7, 3.51], [1.02, 4.2, 12.54], [11.39, 4.57, 1.87], [10.96, 12.93, 1.72], [8.79, 8.89, 2.41], [5.54, 11.32, 7.68], [11.81, 8.91, 5.51], [10.42, 6.5, 12.42], [0.65, 7.84, 10.34], [8.6, 1.42, 2.11], [10.51, 4.13, 9.01], [6.5, 10.55, 12.69], [6.98, 0.13, 6.79], [13.83, 4.24, 7.03], [1.13, 7.44, 6.33], [0.33, 14.28, 7.11]], "Se": [[7.0, 5.41, 9.56], [13.83, 0.59, 12.65], [10.31, 0.68, 10.75], [6.96, 10.02, 4.08], [10.68, 2.46, 3.33], [12.83, 8.98, 11.78], [2.07, 6.64, 3.26], [5.16, 13.17, 4.83], [1.02, 13.23, 14.68], [13.27, 13.53, 2.87], [3.76, 11.07, 2.17], [9.77, 7.04, 4.19], [13.69, 8.14, 3.89], [1.26, 1.02, 8.85], [1.91, 8.87, 8.34], [3.72, 9.47, 5.61], [7.11, 2.14, 4.53], [12.0, 11.91, 13.88], [8.52, 9.38, 7.12], [10.58, 10.64, 4.0], [11.23, 4.26, 6.54], [1.88, 10.0, 11.4], [4.94, 8.84, 13.92], [13.8, 6.82, 7.6], [3.06, 12.27, 7.69], [6.89, 7.14, 1.46], [7.96, 7.52, 12.61], [4.47, 0.96, 6.89], [6.06, 4.19, 13.28], [14.06, 4.28, 4.39], [10.21, 12.58, 7.81], [7.88, 2.17, 8.16]], "Te": [[2.46, 5.67, 10.54], [7.16, 0.45, 13.07], [11.03, 6.85, 9.68], [13.63, 5.79, 13.41], [10.76, 0.44, 0.17], [4.89, 4.07, 1.96], [4.58, 12.66, 12.89], [2.97, 1.37, 13.23], [6.61, 13.46, 9.27], [0.51, 9.02, 0.61], [9.08, 4.56, 0.24], [1.34, 0.47, 4.63], [2.5, 5.41, 14.59], [9.33, 11.04, 10.76], [13.81, 12.36, 10.1], [8.33, 11.31, 0.01], [0.09, 2.53, 1.35], [4.49, 2.48, 10.35], [13.62, 11.11, 6.45], [2.27, 4.82, 6.86], [12.96, 3.53, 10.27], [8.94, 13.93, 3.59], [10.09, 3.65, 12.64], [11.39, 7.92, 0.76], [5.34, 9.44, 9.85], [12.72, 0.61, 6.71], [5.33, 0.07, 1.26], [5.85, 6.45, 5.33]]}}, "density": {"method": "The volume that VASP's r²SCAN+rVV10 gave after the learned potential's quench.", "known_error": "It was about 4% under the measured density in 32 chalcogenide glasses and films.", "g_per_cm3": 5.5}, "thermal_conductivity": {"method": "Calculated by the harmonic theory of Allen and Feldman, in r²SCAN+rVV10 without spin, by our plane-wave PAW DFT code. That relaxed the cell's atoms again at its volume, to 0.003 eV/Å, and found its force constants by perturbation theory, at 300 eV and Γ. They were interpolated to 4×4×4 wavevectors, with the long-ranged forces of the Born charges. A mode's diffusivity sums its couplings to the others by the heat flux, and we gave that sum's delta function a Gaussian's standard deviation of 0.29 meV, which is four spacings of the lower half of the modes. The modes have Bose–Einstein statistics, and the structure is frozen at every temperature. Anharmonicity, the long free paths of sound waves, any electrons' heat and a film's interfaces are left out.", "known_error": "It usually reads low, and it failed its check on changes. For about 35 chalcogenide glasses and films at room temperature, it gave a median of about 0.75 of the measured value, and 0.6 to 1.15 for eight in ten. Most bulk selenides read about 0.7, as did Ge₂Sb₂Te₅, the best-measured film, while one laboratory's films and two Te-rich glasses mostly read high. It followed the changes among bulk Ge–Ga–Se glasses, but among like tellurides it did worse than assuming none. Other temperatures are unchecked, and many such glasses soften or crystallise below 600 K.", "cautions": ["Some of these results are doubtful; see the notes after them."], "at_300_k_w_per_m_k": 0.173, "along_x_y_and_z_at_300_k_w_per_m_k": [0.167, 0.165, 0.188], "by_temperature_w_per_m_k": {"100 K": 0.159, "150 K": 0.168, "200 K": 0.171, "250 K": 0.173, "300 K": 0.173, "400 K": 0.174, "500 K": 0.175, "600 K": 0.175}, "notes_on_the_results": {"cautions": ["In this cell, some interpolated modes away from Γ are imaginary, and are left out.", "In this cell, halving or doubling the Gaussian changes the value at 300 K by 11%.", "In this cell, halving or doubling the Gaussian changes the value at 100 K by 13%."]}}, "dielectric_response": {"method": "Perturbation theory in r²SCAN+rVV10 by our DFT code, on one shifted k-point, with the ions' part from the harmonic modes at Γ. One soft mode can dominate that part in a cell.", "known_error": "These weren't checked against measurements, and defect levels in a quenched cell's gap can inflate them. In 99 chalcogenide cells the electronic constant was a median 6% above that of a method in VASP, and the static one 9%. In this cell, the program warned that the k-points may be too few for this response.", "electronic_dielectric_constant": 14.8, "static_dielectric_constant": 52.1, "mean_born_charges_e": {"Sb": 3.55, "Se": -2.58, "Te": -2.11}}, "notes_on_the_results": {"remarks": ["3 of the 6 melts showed Bragg peaks at first, and ended amorphous only when cooled again, faster."]}, "run_times": ["r²SCAN+rVV10 relaxation, perturbation theory with a field and Allen–Feldman sums in our DFT code (100 atoms): 2,872 s on 16 vCPUs (AMD EPYC)."]}